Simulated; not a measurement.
{"formula": "In2TiO3", "space_group": "Pnma", "property": "orbital make-up of the electronic states", "method": {"name": "r²SCAN+U (U = 1.4 eV on Ti), with Löwdin's projections of the states", "program": "our DFT code", "known_error": "In our tests on eleven compounds of Cr to Ni, VASP's U, which acts on other orbitals than our DFT code's, gave the d states 1 to 9 points more of the valence edge, in one made the lowest empty state another band's, and moved the d states' centre up by up to 0.4 eV and the anion's p down by up to 0.6 in the five where those were compared, while another choice of orbitals often changes a share by 10 to 60% of itself."}, "notes": ["Our DFT code projects the states on free atoms' orbitals, made orthogonal by Löwdin's method, and our own script averages over energy, so counts and shares are approximate.", "A shell's centre is the mean energy of the middle 80% of its filled states, over all its element's atoms, and its marks are the means around their 10% and 90% points. Its count includes its share of the bonds, so a formally empty shell has one too.", "What a shell has below the lowest energy that is counted, as in the 2s bands of N, O and F, is left out, so its count can be short.", "Energies are from the valence-band top, and states are counted down to −12 eV, or −17 for In 5s. A shell may have gaps between its marks, so its centre is a mean and needn't be a level. Weight in a distant band can pull a mark far out, and the centre too.", "The U lowers the filled states of the shell that it acts on and raises the empty ones, so these figures depend on its size.", "The shares of the highest filled and the lowest empty state are means over any states that are degenerate with them. Those within 0.3 eV can differ, since a flatter band nearby can outweigh that state.", "The rest of the states lies in shells that aren't named, such as most elements' outer s, or in no orbital, as between the atoms. Most metals' empty p shells aren't projected on, so their neighbours' counts and shares take in part of that weight.", "These states are calculated without spin–orbit coupling, which would split In 5p.", "The remaining notes are on the crystal's structure and ground state.", "In our tests on oxides, the gap in r²SCAN with a U missed measured ones by 0.5 eV on average, and was about as often too wide as too narrow."], "caution": "The crystal's structure or ground state is in some doubt; see the notes after the results.", "structure": {"cell": {"a": 12.194, "b": 3.67, "c": 9.59}, "sites": [["In", "4c", 0.1005, 0.25, 0.1274], ["In", "4c", 0.1526, 0.25, 0.7513], ["Ti", "4c", 0.4021, 0.25, 0.9507], ["O", "4c", 0.0489, 0.25, 0.4404], ["O", "4c", 0.3011, 0.25, 0.0852], ["O", "4c", 0.334, 0.25, 0.778]], "relaxed_in": "r²SCAN+U (U = 1.4 eV on Ti)", "starting_structure": "a guess, made by putting other elements into another crystal's structure, and relaxing or resizing it with learned potentials"}, "values": {"filled_shells": {"In 5s": {"electrons_per_atom": 1.5, "centre_eV": -2.8, "lower_mark_eV": -6.3, "upper_mark_eV": -0.2}, "In 5p": {"electrons_per_atom": 0.9, "centre_eV": -3.44, "lower_mark_eV": -6.0, "upper_mark_eV": -0.7}, "Ti 3d": {"electrons_per_atom": 2.0, "centre_eV": -4.97, "lower_mark_eV": -6.5, "upper_mark_eV": -2.5}, "O 2p": {"electrons_per_atom": 4.9, "centre_eV": -4.38, "lower_mark_eV": -6.2, "upper_mark_eV": -2.7}}, "shares_within_0.3_eV_of_the_valence_band_top_percent": {"In 5s": 60, "O 2p": 21, "In 5p": 12, "Ti 3d": 5, "the rest": 2}, "shares_within_0.3_eV_of_the_conduction_band_bottom_percent": {"In 5p": 66, "Ti 3d": 13, "In 5s": 5, "O 2p": 5, "the rest": 10}, "shares_of_the_highest_filled_state_percent": {"In 5s": 61, "O 2p": 21, "In 5p": 12, "Ti 3d": 4, "the rest": 2}, "shares_of_the_lowest_empty_state_percent": {"In 5p": 76, "In 5s": 6, "O 2p": 4, "the rest": 15}}, "ground_state": {"method": "r²SCAN+U", "program": "our DFT code", "energy_above_hull_meV_per_atom": 119, "magnetic_order": "none"}, "notes_on_the_results": {"notes": ["The remaining notes are on the crystal's structure and ground state.", "The crystal's relaxation moved far from the starting structure."]}, "run_times": {"this_property": ["Our DFT code, r²SCAN+U single point with density of states (24 atoms, 63 k-points, 450-point k-mesh for the density of states): 54 s on 16 vCPUs (AMD EPYC)."]}}